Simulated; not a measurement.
{"formula": "PtS2", "space_group": "P-3m1", "property": "the optical frequencies, with the atoms that move in each", "method": {"name": "lattice dynamics at Γ, starting from the crystal as relaxed in OFR2", "program": "VASP 6.6.1", "run_in": "OFR2", "as_run": ["VASP calculated the vibrations at Γ from displacements in OFR2, for the relaxed crystal."], "in_general": "The harmonic frequencies at the zone centre of the primitive cell are calculated in the ground state's own method and magnetic order, for a metal or an insulator. They leave out the longitudinal shift, anharmonicity and the rest of the zone, so they can't show that a crystal is stable. Against 15 or more crystals' measurements, r²SCAN's and HSE06's highest frequency was typically 2 or 3% off, more if soft. Our DFT code gives the force constants, or VASP the forces on displaced atoms, from which our own scripts take them. The scripts impose the crystal's symmetry and the acoustic sum rule, and find the modes."}, "notes": ["VASP calculated the vibrations at Γ from displacements in OFR2, for the relaxed crystal."], "structure": {"cell": {"a": 3.55, "c": 5.289}, "sites": [["Pt", "1a", 0, 0, 0], ["S", "2d", "1/3", "2/3", 0.2316]], "relaxed_in": "OFR2", "starting_structure": "a measured one from the Crystallography Open Database"}, "values": {"lowest_optical_vibration_at_Γ_in_cm⁻¹": 297, "highest_vibration_at_Γ_without_the_longitudinal_shift_in_cm⁻¹": 336}, "notes_on_the_results": {"notes": ["Optical vibrations at Γ in cm⁻¹, each with the element that has the largest share of its kinetic energy: 297 (×2, 100% S), 307 (×2, 75% S), 322 (75% S), 336 (100% S). In a polar crystal these are the transverse frequencies.", "Each element's frequency in cm⁻¹, if one of its atoms moved in every primitive cell, all in step, with the other atoms held, as a root mean square over sites and directions: Pt 155 and S 291. That leaves out the forces between an atom and its own copies, the nearest 3.5 Å away, so an atom that moved alone could be far faster. The root mean square of all the frequencies at Γ, with the three acoustic ones as zero, is 254 cm⁻¹."]}, "run_times": {"this_calculation": ["VASP, OFR2 forces in one displaced cell for Γ phonons, 3 runs (3 atoms, 450 k-points): 45 to 49 s each on 16 vCPUs (Intel Xeon), summing to 2.4 min."]}}